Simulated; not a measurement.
{"material": "amorphous Sc₀.₉Ga₀.₁O₁.₅ on GaN", "family": "amorphous insulators on GaN and silicon carbide", "design": {"channel": "GaN", "host": "Sc", "guest": "Ga", "share": 0.1, "nitrogen": 0}, "what": "one periodic stack of amorphous Sc₀.₉Ga₀.₁O₁.₅ and GaN(0001), with two interfaces", "formula": "Ga125Sc41H18N120O78", "method": "Quenched from the melt with the learned potential PET-MAD, and partly relaxed in r²SCAN with the channel's inner planes held. The barriers use this stack's line-up, HSE06 edges for the channel, and dielectric-dependent PBE0 edges for the vibrating glass. The channel is two mirrored halves, whose backs are capped with hydrogen and face each other across a gap.", "check_against_measurements": {"summary": "Barriers for holes were compared with 18 photoemission values from three groups, mostly of simple oxides on GaN. A change of insulator within one group's values was 0.63 eV off, against 1.03 eV for predicting no change, but among the metal oxides alone it was hardly better than predicting no change. Barriers for electrons failed the same check (1.6 eV off, no better than no change), and oxynitrides, the interface's own dipole and the other properties are unchecked.", "properties": {"barrier for holes": {"bar": "missed, with an error in a change of 0.63 eV, where 0.5 was allowed and predicting no change gives 1.03", "least_change_taken_as_resolved": "0.65 eV"}}, "failed": {"barrier for electrons": "an error in a change of 1.63 eV, against a bar of 0.50 and 1.60 for predicting no change"}}, "known_limit": "Against 12 measured cases on GaN and SiC, ten of this method's conduction edges were within about 0.8 eV, as often high as low. MgO's was about 3 eV too low, and that of an oxide of Al and Ti 1.5 eV too high. So a change in the barrier for electrons between insulators was no better than predicting none.", "caveats": ["By our own rule, a cell is partly crystallised if its cations' strongest Bragg peak is over half a perfect crystal's. Glassy ones have 0.15 to 0.4 of it, and some lie between.", "The hybrid's gaps of these glasses can miss those of real films by about 2 eV either way. Silica's is 9.9 eV against a measured 8.9 (Afanas'ev and Stesmans, 2000), and MgO's barriers on GaN are 2.3 eV for holes and 0.1 for electrons, against a measured 1.2 and 2.8 (Supardan and colleagues, 2019)."], "quench_ps": 13.8, "partly_crystallised": false, "strongest_bragg_peak_of_the_cations": 0.331, "barriers_ev": {"electrons": 1.489, "holes": 1.268}, "r2scan_gap_at_one_k_point_ev": 2.082, "largest_force_left_ev_angstrom": 0.084, "structure_from_learned_potential": {"lattice_angstrom": [[9.567, 5.524, 0.0], [-9.567, 5.524, 0.0], [0.0, 0.0, 46.995]], "sites_fractional": [["Ga", 0.0086, 0.5052, 0.5964], ["Ga", 0.1752, 0.8398, 0.5961], ["Ga", 0.0058, 0.0053, 0.5973], ["Ga", 0.1758, 0.3397, 0.5982], ["Ga", 0.3414, 0.6699, 0.5988], ["Ga", 0.3415, 0.1751, 0.5956], ["Ga", 0.5064, 0.5029, 0.5963], ["Ga", 0.6732, 0.8428, 0.5959], ["Ga", 0.5028, 0.0037, 0.5972], ["Ga", 0.6739, 0.3358, 0.5965], ["Ga", 0.8404, 0.6721, 0.5965], ["Ga", 0.8416, 0.1738, 0.5957], ["N", 0.1755, 0.6724, 0.5837], ["N", 0.339, 0.0063, 0.5828], ["N", 0.1722, 0.1721, 0.5837], ["N", 0.341, 0.505, 0.5835], ["N", 0.5036, 0.8378, 0.5838], ["N", 0.5098, 0.3398, 0.5826], ["N", 0.6724, 0.6725, 0.5837], ["N", 0.8407, 0.0067, 0.5826], ["N", 0.6711, 0.1683, 0.5833], ["N", 0.8397, 0.5043, 0.5834], ["N", 0.0067, 0.838, 0.5834], ["N", 0.0088, 0.339, 0.583], ["Ga", 0.1682, 0.6674, 0.542], ["Ga", 0.3342, 0.0007, 0.5415], ["Ga", 0.167, 0.1676, 0.5421], ["Ga", 0.3339, 0.5007, 0.5421], ["Ga", 0.4998, 0.8336, 0.5421], ["Ga", 0.5014, 0.3343, 0.5414], ["Ga", 0.6673, 0.6673, 0.5419], ["Ga", 0.8344, 0.0009, 0.5415], ["Ga", 0.6669, 0.1665, 0.5417], ["Ga", 0.8341, 0.5005, 0.5418], ["Ga", 0.0009, 0.8341, 0.5418], ["Ga", 0.0015, 0.3341, 0.5417], ["N", 0.0, 0.5, 0.5281], ["N", 0.1667, 0.8333, 0.5281], ["N", 0.0, 0.0, 0.5281], ["N", 0.1667, 0.3333, 0.5281], ["N", 0.3333, 0.6667, 0.5281], ["N", 0.3333, 0.1667, 0.5281], ["N", 0.5, 0.5, 0.5281], ["N", 0.6667, 0.8333, 0.5281], ["N", 0.5, 0.0, 0.5281], ["N", 0.6667, 0.3333, 0.5281], ["N", 0.8333, 0.6667, 0.5281], ["N", 0.8333, 0.1667, 0.5281], ["Ga", 0.0, 0.5, 0.4865], ["Ga", 0.1667, 0.8333, 0.4865], ["Ga", 0.0, 0.0, 0.4865], ["Ga", 0.1667, 0.3333, 0.4865], ["Ga", 0.3333, 0.6667, 0.4865], ["Ga", 0.3333, 0.1667, 0.4865], ["Ga", 0.5, 0.5, 0.4865], ["Ga", 0.6667, 0.8333, 0.4865], ["Ga", 0.5, 0.0, 0.4865], ["Ga", 0.6667, 0.3333, 0.4865], ["Ga", 0.8333, 0.6667, 0.4865], ["Ga", 0.8333, 0.1667, 0.4865], ["N", 0.1667, 0.6667, 0.4729], ["N", 0.3333, 1.0, 0.4729], ["N", 0.1667, 0.1667, 0.4729], ["N", 0.3333, 0.5, 0.4729], ["N", 0.5, 0.8333, 0.4729], ["N", 0.5, 0.3333, 0.4729], ["N", 0.6667, 0.6667, 0.4729], ["N", 0.8333, 1.0, 0.4729], ["N", 0.6667, 0.1667, 0.4729], ["N", 0.8333, 0.5, 0.4729], ["N", 0.0, 0.8333, 0.4729], ["N", 1.0, 0.3333, 0.4729], ["Ga", 0.1667, 0.6667, 0.4312], ["Ga", 0.3333, 1.0, 0.4312], ["Ga", 0.1667, 0.1667, 0.4312], ["Ga", 0.3333, 0.5, 0.4312], ["Ga", 0.5, 0.8333, 0.4312], ["Ga", 0.5, 0.3333, 0.4312], ["Ga", 0.6667, 0.6667, 0.4312], ["Ga", 0.8333, 1.0, 0.4312], ["Ga", 0.6667, 0.1667, 0.4312], ["Ga", 0.8333, 0.5, 0.4312], ["Ga", 0.0, 0.8333, 0.4312], ["Ga", 1.0, 0.3333, 0.4312], ["N", 0.0, 0.5, 0.4176], ["N", 0.1667, 0.8333, 0.4176], ["N", 0.0, 0.0, 0.4176], ["N", 0.1667, 0.3333, 0.4176], ["N", 0.3333, 0.6667, 0.4176], ["N", 0.3333, 0.1667, 0.4176], ["N", 0.5, 0.5, 0.4176], ["N", 0.6667, 0.8333, 0.4176], ["N", 0.5, 0.0, 0.4176], ["N", 0.6667, 0.3333, 0.4176], ["N", 0.8333, 0.6667, 0.4176], ["N", 0.8333, 0.1667, 0.4176], ["Ga", 0.0, 0.5, 0.376], ["Ga", 0.1667, 0.8333, 0.376], ["Ga", 0.0, 0.0, 0.376], ["Ga", 0.1667, 0.3333, 0.376], ["Ga", 0.3333, 0.6667, 0.376], ["Ga", 0.3333, 0.1667, 0.376], ["Ga", 0.5, 0.5, 0.376], ["Ga", 0.6667, 0.8333, 0.376], ["Ga", 0.5, 0.0, 0.376], ["Ga", 0.6667, 0.3333, 0.376], ["Ga", 0.8333, 0.6667, 0.376], ["Ga", 0.8333, 0.1667, 0.376], ["N", 0.1667, 0.6667, 0.3624], ["N", 0.3333, 1.0, 0.3624], ["N", 0.1667, 0.1667, 0.3624], ["N", 0.3333, 0.5, 0.3624], ["N", 0.5, 0.8333, 0.3624], ["N", 0.5, 0.3333, 0.3624], ["N", 0.6667, 0.6667, 0.3624], ["N", 0.8333, 1.0, 0.3624], ["N", 0.6667, 0.1667, 0.3624], ["N", 0.8333, 0.5, 0.3624], ["N", 0.0, 0.8333, 0.3624], ["N", 1.0, 0.3333, 0.3624], ["H", 0.3333, 1.0, 0.3406], ["H", 0.1667, 0.1667, 0.3406], ["H", 0.3333, 0.5, 0.3406], ["H", 0.5, 0.8333, 0.3406], ["H", 0.6667, 0.6667, 0.3406], ["H", 0.6667, 0.1667, 0.3406], ["H", 0.8333, 0.5, 0.3406], ["H", 0.0, 0.8333, 0.3406], ["H", 1.0, 0.3333, 0.3406], ["Ga", 0.999, 0.4979, 0.9992], ["Ga", 0.1643, 0.8281, 0.9979], ["Ga", 0.9971, 0.9948, 0.9993], ["Ga", 0.168, 0.3344, 0.0008], ["Ga", 0.3371, 0.6667, 0.9993], ["Ga", 0.3308, 0.1606, 0.0002], ["Ga", 0.4992, 0.4973, 0.9991], ["Ga", 0.6681, 0.8319, 0.002], ["Ga", 0.4997, 0.9947, 0.9998], ["Ga", 0.663, 0.3326, 0.0017], ["Ga", 0.8333, 0.6628, 0.9985], ["Ga", 0.8319, 0.1647, 0.9989], ["N", 0.1677, 0.664, 0.0123], ["N", 0.3311, 0.9937, 0.0132], ["N", 0.1646, 0.1637, 0.0127], ["N", 0.3344, 0.4995, 0.0136], ["N", 0.5003, 0.8308, 0.0145], ["N", 0.495, 0.3297, 0.014], ["N", 0.6665, 0.6616, 0.0132], ["N", 0.835, 0.0017, 0.014], ["N", 0.6653, 0.1638, 0.013], ["N", 0.833, 0.4987, 0.0139], ["N", 0.0002, 0.8307, 0.0129], ["N", 0.9989, 0.3316, 0.0132], ["Ga", 0.167, 0.6666, 0.0545], ["Ga", 0.3328, 0.9987, 0.0548], ["Ga", 0.1663, 0.166, 0.0549], ["Ga", 0.3339, 0.5004, 0.0552], ["Ga", 0.4997, 0.8329, 0.0555], ["Ga", 0.4991, 0.3331, 0.0554], ["Ga", 0.6669, 0.6654, 0.055], ["Ga", 0.8342, 0.001, 0.0553], ["Ga", 0.6666, 0.1659, 0.055], ["Ga", 0.8338, 0.5006, 0.0552], ["Ga", 0.0002, 0.8329, 0.0547], ["Ga", 0.9996, 0.3332, 0.055], ["N", 0.0, 0.5, 0.0689], ["N", 0.1667, 0.8333, 0.0689], ["N", 0.0, 0.0, 0.0689], ["N", 0.1667, 0.3333, 0.0689], ["N", 0.3333, 0.6667, 0.0689], ["N", 0.3333, 0.1667, 0.0689], ["N", 0.5, 0.5, 0.0689], ["N", 0.6667, 0.8333, 0.0689], ["N", 0.5, 0.0, 0.0689], ["N", 0.6667, 0.3333, 0.0689], ["N", 0.8333, 0.6667, 0.0689], ["N", 0.8333, 0.1667, 0.0689], ["Ga", 0.0, 0.5, 0.1105], ["Ga", 0.1667, 0.8333, 0.1105], ["Ga", 0.0, 0.0, 0.1105], ["Ga", 0.1667, 0.3333, 0.1105], ["Ga", 0.3333, 0.6667, 0.1105], ["Ga", 0.3333, 0.1667, 0.1105], ["Ga", 0.5, 0.5, 0.1105], ["Ga", 0.6667, 0.8333, 0.1105], ["Ga", 0.5, 0.0, 0.1105], ["Ga", 0.6667, 0.3333, 0.1105], ["Ga", 0.8333, 0.6667, 0.1105], ["Ga", 0.8333, 0.1667, 0.1105], ["N", 0.1667, 0.6667, 0.1242], ["N", 0.3333, 1.0, 0.1242], ["N", 0.1667, 0.1667, 0.1242], ["N", 0.3333, 0.5, 0.1242], ["N", 0.5, 0.8333, 0.1242], ["N", 0.5, 0.3333, 0.1242], ["N", 0.6667, 0.6667, 0.1242], ["N", 0.8333, 1.0, 0.1242], ["N", 0.6667, 0.1667, 0.1242], ["N", 0.8333, 0.5, 0.1242], ["N", 0.0, 0.8333, 0.1242], ["N", 1.0, 0.3333, 0.1242], ["Ga", 0.1667, 0.6667, 0.1658], ["Ga", 0.3333, 1.0, 0.1658], ["Ga", 0.1667, 0.1667, 0.1658], ["Ga", 0.3333, 0.5, 0.1658], ["Ga", 0.5, 0.8333, 0.1658], ["Ga", 0.5, 0.3333, 0.1658], ["Ga", 0.6667, 0.6667, 0.1658], ["Ga", 0.8333, 1.0, 0.1658], ["Ga", 0.6667, 0.1667, 0.1658], ["Ga", 0.8333, 0.5, 0.1658], ["Ga", 0.0, 0.8333, 0.1658], ["Ga", 1.0, 0.3333, 0.1658], ["N", 0.0, 0.5, 0.1794], ["N", 0.1667, 0.8333, 0.1794], ["N", 0.0, 0.0, 0.1794], ["N", 0.1667, 0.3333, 0.1794], ["N", 0.3333, 0.6667, 0.1794], ["N", 0.3333, 0.1667, 0.1794], ["N", 0.5, 0.5, 0.1794], ["N", 0.6667, 0.8333, 0.1794], ["N", 0.5, 0.0, 0.1794], ["N", 0.6667, 0.3333, 0.1794], ["N", 0.8333, 0.6667, 0.1794], ["N", 0.8333, 0.1667, 0.1794], ["Ga", 0.0, 0.5, 0.2211], ["Ga", 0.1667, 0.8333, 0.2211], ["Ga", 0.0, 0.0, 0.2211], ["Ga", 0.1667, 0.3333, 0.2211], ["Ga", 0.3333, 0.6667, 0.2211], ["Ga", 0.3333, 0.1667, 0.2211], ["Ga", 0.5, 0.5, 0.2211], ["Ga", 0.6667, 0.8333, 0.2211], ["Ga", 0.5, 0.0, 0.2211], ["Ga", 0.6667, 0.3333, 0.2211], ["Ga", 0.8333, 0.6667, 0.2211], ["Ga", 0.8333, 0.1667, 0.2211], ["N", 0.1667, 0.6667, 0.2347], ["N", 0.3333, 1.0, 0.2347], ["N", 0.1667, 0.1667, 0.2347], ["N", 0.3333, 0.5, 0.2347], ["N", 0.5, 0.8333, 0.2347], ["N", 0.5, 0.3333, 0.2347], ["N", 0.6667, 0.6667, 0.2347], ["N", 0.8333, 1.0, 0.2347], ["N", 0.6667, 0.1667, 0.2347], ["N", 0.8333, 0.5, 0.2347], ["N", 0.0, 0.8333, 0.2347], ["N", 1.0, 0.3333, 0.2347], ["H", 0.3333, 1.0, 0.2564], ["H", 0.1667, 0.1667, 0.2564], ["H", 0.3333, 0.5, 0.2564], ["H", 0.5, 0.8333, 0.2564], ["H", 0.6667, 0.6667, 0.2564], ["H", 0.6667, 0.1667, 0.2564], ["H", 0.8333, 0.5, 0.2564], ["H", 0.0, 0.8333, 0.2564], ["H", 1.0, 0.3333, 0.2564], ["O", 0.0821, 0.9933, 0.7296], ["O", 0.0166, 0.5096, 0.6357], ["Sc", 0.6607, 0.7472, 0.8723], ["O", 0.1935, 0.5655, 0.8471], ["O", 0.1965, 0.8595, 0.636], ["Sc", 0.4427, 0.427, 0.776], ["Sc", 0.4044, 0.4585, 0.8792], ["O", 0.0781, 0.0121, 0.8504], ["O", 0.3466, 0.6686, 0.6381], ["O", 0.7173, 0.0871, 0.6836], ["Sc", 0.0782, 0.8351, 0.8715], ["O", 0.3726, 0.1444, 0.7298], ["O", 0.6083, 0.5282, 0.8806], ["O", 0.8219, 0.7374, 0.8502], ["Sc", 0.5662, 0.2862, 0.719], ["Sc", 0.2759, 0.6704, 0.8838], ["Ga", 0.3482, 0.0428, 0.6551], ["Sc", 0.8438, 0.0232, 0.6591], ["O", 0.8449, 0.1853, 0.9585], ["O", 0.2612, 0.3424, 0.7474], ["O", 0.1882, 0.3628, 0.637], ["O", 0.5103, 0.1612, 0.9162], ["O", 0.7186, 0.9409, 0.8], ["O", 0.3371, 0.1404, 0.9608], ["O", 0.5676, 0.4488, 0.7403], ["O", 0.7201, 0.2757, 0.738], ["Sc", 0.2108, 0.703, 0.6613], ["O", 0.6722, 0.4778, 0.6834], ["Sc", 0.7732, 0.5884, 0.8181], ["O", 0.543, 0.6405, 0.6871], ["Sc", 0.2364, 0.9371, 0.7239], ["O", 0.9833, 0.1595, 0.6916], ["Sc", 0.6616, 0.6056, 0.7141], ["O", 0.9257, 0.6049, 0.7352], ["Sc", 0.1392, 0.3994, 0.7739], ["O", 0.9951, 0.9963, 0.6363], ["Sc", 0.3503, 0.5083, 0.6654], ["O", 0.6539, 0.3399, 0.9626], ["O", 0.5076, 0.6265, 0.7842], ["Sc", 0.8481, 0.2219, 0.7148], ["O", 0.9189, 0.7564, 0.9041], ["Sc", 0.8217, 0.82, 0.9383], ["O", 0.8448, 0.4684, 0.9116], ["Sc", 0.5983, 0.9731, 0.8303], ["Sc", 0.6781, 0.6957, 0.6548], ["Sc", 0.1904, 0.1491, 0.8878], ["O", 0.9147, 0.59, 0.7906], ["O", 0.3341, 0.1054, 0.808], ["O", 0.0131, 0.676, 0.6774], ["O", 0.6863, 0.3324, 0.6363], ["O", 0.2858, 0.2879, 0.856], ["Sc", 0.0006, 0.6591, 0.9336], ["O", 0.2504, 0.9957, 0.8927], ["O", 0.4958, 0.0203, 0.6369], ["Sc", 0.8861, 0.9358, 0.8296], ["Sc", 0.3523, 0.6185, 0.8174], ["O", 0.1228, 0.776, 0.8323], ["O", 0.8439, 0.8512, 0.6819], ["O", 0.9791, 0.9924, 0.9596], ["O", 0.6884, 0.8568, 0.6351], ["Sc", 0.5406, 0.217, 0.8187], ["O", 0.1713, 0.3445, 0.9606], ["O", 0.3447, 0.3129, 0.9109], ["O", 0.4755, 0.4718, 0.9595], ["O", 0.517, 0.1903, 0.6783], ["Sc", 0.8015, 0.5632, 0.8819], ["Sc", 0.8707, 0.433, 0.7621], ["Ga", 0.329, 0.4896, 0.9441], ["Sc", 0.0644, 0.5756, 0.7117], ["O", 0.0264, 0.1407, 0.9042], ["O", 0.3231, 0.5478, 0.9072], ["O", 0.3706, 0.1956, 0.6342], ["O", 0.2088, 0.996, 0.682], ["O", 0.2795, 0.387, 0.8028], ["O", 0.2443, 0.7739, 0.7038], ["Sc", 0.1971, 0.1823, 0.8211], ["Sc", 0.0407, 0.5545, 0.8226], ["O", 0.5197, 0.0877, 0.8521], ["O", 0.5907, 0.4114, 0.8041], ["O", 0.8494, 0.6789, 0.9592], ["O", 0.7336, 0.9355, 0.8534], ["O", 0.4128, 0.8344, 0.8142], ["Sc", 0.0284, 0.3532, 0.6593], ["Sc", 0.3365, 0.9792, 0.9401], ["O", 0.8538, 0.5063, 0.8448], ["O", 0.6591, 0.1443, 0.8036], ["O", 0.6794, 0.8395, 0.9634], ["O", 0.4202, 0.8707, 0.9025], ["Sc", 0.2668, 0.8901, 0.8043], ["O", 0.1832, 0.5187, 0.6822], ["Sc", 0.0228, 0.8586, 0.6615], ["O", 0.0011, 0.1205, 0.8048], ["Sc", 0.838, 0.1393, 0.7871], ["O", 0.0153, 0.4091, 0.7387], ["O", 0.662, 0.7989, 0.9117], ["O", 0.8486, 0.1857, 0.6354], ["Ga", 0.4418, 0.0384, 0.8868], ["O", 0.164, 0.8198, 0.9577], ["O", 0.8977, 0.3883, 0.6862], ["Sc", 0.5264, 0.8252, 0.938], ["Sc", 0.9625, 0.7553, 0.7636], ["Sc", 0.8055, 0.3363, 0.9424], ["O", 0.7839, 0.7778, 0.7392], ["O", 0.8434, 0.0825, 0.7458], ["Sc", 0.2396, 0.2139, 0.7165], ["O", 0.363, 0.3416, 0.6846], ["O", 0.1939, 0.5831, 0.7901], ["O", 0.3657, 0.6618, 0.96], ["O", 0.1182, 0.697, 0.895], ["Ga", 0.5018, 0.3445, 0.6595], ["Sc", 0.0103, 0.1716, 0.943], ["Sc", 0.9046, 0.9729, 0.7202], ["O", 0.8407, 0.7811, 0.7949], ["Ga", 0.6533, 0.1624, 0.6567], ["O", 0.1724, 0.8528, 0.7653], ["Sc", 0.8499, 0.5082, 0.6601], ["Sc", 0.4803, 0.3038, 0.9385], ["O", 0.947, 0.3517, 0.7929], ["Sc", 0.6866, 0.7899, 0.775], ["O", 0.9768, 0.4964, 0.9601], ["O", 0.8418, 0.6746, 0.6364], ["O", 0.4859, 0.9633, 0.9606], ["O", 0.4651, 0.6497, 0.8554], ["O", 0.5158, 0.5028, 0.6366]]}, "structure_after_r2scan": {"lattice_angstrom": [[9.567, 5.524, 0.0], [-9.567, 5.524, 0.0], [0.0, 0.0, 46.995]], "sites_fractional": [["Ga", 0.0042, 0.5037, 0.5965], ["Ga", 0.1701, 0.837, 0.5966], ["Ga", 0.0014, 0.0023, 0.5977], ["Ga", 0.1711, 0.3376, 0.5985], ["Ga", 0.3366, 0.6678, 0.5996], ["Ga", 0.3365, 0.1724, 0.5958], ["Ga", 0.5008, 0.4997, 0.5968], ["Ga", 0.6689, 0.84, 0.5963], ["Ga", 0.4973, 0.0006, 0.5975], ["Ga", 0.6694, 0.3313, 0.5968], ["Ga", 0.8345, 0.6688, 0.5969], ["Ga", 0.8388, 0.1708, 0.5958], ["N", 0.1717, 0.6707, 0.584], ["N", 0.3342, 0.0038, 0.583], ["N", 0.1677, 0.1698, 0.584], ["N", 0.3367, 0.5031, 0.5838], ["N", 0.4992, 0.8353, 0.5842], ["N", 0.5057, 0.3369, 0.5831], ["N", 0.6673, 0.6694, 0.584], ["N", 0.8367, 0.0032, 0.5828], ["N", 0.6674, 0.1647, 0.5836], ["N", 0.8346, 0.5013, 0.5838], ["N", 0.0019, 0.8348, 0.5838], ["N", 0.0052, 0.338, 0.5831], ["Ga", 0.168, 0.6673, 0.5422], ["Ga", 0.3336, 0.0004, 0.5416], ["Ga", 0.1663, 0.1673, 0.5422], ["Ga", 0.3334, 0.5006, 0.5423], ["Ga", 0.4992, 0.8332, 0.5423], ["Ga", 0.501, 0.3341, 0.5416], ["Ga", 0.6666, 0.6669, 0.542], ["Ga", 0.834, 0.0004, 0.5416], ["Ga", 0.6664, 0.166, 0.5419], ["Ga", 0.8335, 0.5002, 0.542], ["Ga", 0.0004, 0.8338, 0.542], ["Ga", 0.0013, 0.3341, 0.5418], ["N", 0.0, 0.5, 0.5281], ["N", 0.1667, 0.8333, 0.5281], ["N", 0.0, 0.0, 0.5281], ["N", 0.1667, 0.3333, 0.5281], ["N", 0.3333, 0.6667, 0.5281], ["N", 0.3333, 0.1667, 0.5281], ["N", 0.5, 0.5, 0.5281], ["N", 0.6667, 0.8333, 0.5281], ["N", 0.5, 0.0, 0.5281], ["N", 0.6667, 0.3333, 0.5281], ["N", 0.8333, 0.6667, 0.5281], ["N", 0.8333, 0.1667, 0.5281], ["Ga", 0.0, 0.5, 0.4865], ["Ga", 0.1667, 0.8333, 0.4865], ["Ga", 0.0, 0.0, 0.4865], ["Ga", 0.1667, 0.3333, 0.4865], ["Ga", 0.3333, 0.6667, 0.4865], ["Ga", 0.3333, 0.1667, 0.4865], ["Ga", 0.5, 0.5, 0.4865], ["Ga", 0.6667, 0.8333, 0.4865], ["Ga", 0.5, 0.0, 0.4865], ["Ga", 0.6667, 0.3333, 0.4865], ["Ga", 0.8333, 0.6667, 0.4865], ["Ga", 0.8333, 0.1667, 0.4865], ["N", 0.1667, 0.6667, 0.4729], ["N", 0.3333, 1.0, 0.4729], ["N", 0.1667, 0.1667, 0.4729], ["N", 0.3333, 0.5, 0.4729], ["N", 0.5, 0.8333, 0.4729], ["N", 0.5, 0.3333, 0.4729], ["N", 0.6667, 0.6667, 0.4729], ["N", 0.8333, 1.0, 0.4729], ["N", 0.6667, 0.1667, 0.4729], ["N", 0.8333, 0.5, 0.4729], ["N", 0.0, 0.8333, 0.4729], ["N", 1.0, 0.3333, 0.4729], ["Ga", 0.1667, 0.6667, 0.4312], ["Ga", 0.3333, 1.0, 0.4312], ["Ga", 0.1667, 0.1667, 0.4312], ["Ga", 0.3333, 0.5, 0.4312], ["Ga", 0.5, 0.8333, 0.4312], ["Ga", 0.5, 0.3333, 0.4312], ["Ga", 0.6667, 0.6667, 0.4312], ["Ga", 0.8333, 1.0, 0.4312], ["Ga", 0.6667, 0.1667, 0.4312], ["Ga", 0.8333, 0.5, 0.4312], ["Ga", 0.0, 0.8333, 0.4312], ["Ga", 1.0, 0.3333, 0.4312], ["N", 0.0, 0.5, 0.4176], ["N", 0.1667, 0.8333, 0.4176], ["N", 0.0, 0.0, 0.4176], ["N", 0.1667, 0.3333, 0.4176], ["N", 0.3333, 0.6667, 0.4176], ["N", 0.3333, 0.1667, 0.4176], ["N", 0.5, 0.5, 0.4176], ["N", 0.6667, 0.8333, 0.4176], ["N", 0.5, 0.0, 0.4176], ["N", 0.6667, 0.3333, 0.4176], ["N", 0.8333, 0.6667, 0.4176], ["N", 0.8333, 0.1667, 0.4176], ["Ga", 0.0, 0.5, 0.376], ["Ga", 0.1667, 0.8333, 0.376], ["Ga", 0.0, 0.0, 0.376], ["Ga", 0.1667, 0.3333, 0.376], ["Ga", 0.3333, 0.6667, 0.376], ["Ga", 0.3333, 0.1667, 0.376], ["Ga", 0.5, 0.5, 0.376], ["Ga", 0.6667, 0.8333, 0.376], ["Ga", 0.5, 0.0, 0.376], ["Ga", 0.6667, 0.3333, 0.376], ["Ga", 0.8333, 0.6667, 0.376], ["Ga", 0.8333, 0.1667, 0.376], ["N", 0.1667, 0.6667, 0.3624], ["N", 0.3333, 1.0, 0.3624], ["N", 0.1667, 0.1667, 0.3624], ["N", 0.3333, 0.5, 0.3624], ["N", 0.5, 0.8333, 0.3624], ["N", 0.5, 0.3333, 0.3624], ["N", 0.6667, 0.6667, 0.3624], ["N", 0.8333, 1.0, 0.3624], ["N", 0.6667, 0.1667, 0.3624], ["N", 0.8333, 0.5, 0.3624], ["N", 0.0, 0.8333, 0.3624], ["N", 1.0, 0.3333, 0.3624], ["H", 0.3333, 1.0, 0.3406], ["H", 0.1667, 0.1667, 0.3406], ["H", 0.3333, 0.5, 0.3406], ["H", 0.5, 0.8333, 0.3406], ["H", 0.6667, 0.6667, 0.3406], ["H", 0.6667, 0.1667, 0.3406], ["H", 0.8333, 0.5, 0.3406], ["H", 0.0, 0.8333, 0.3406], ["H", 1.0, 0.3333, 0.3406], ["Ga", 0.9959, 0.4973, 0.9996], ["Ga", 0.1603, 0.8262, 0.9983], ["Ga", 0.9975, 0.9959, 0.0013], ["Ga", 0.1643, 0.3335, 0.0024], ["Ga", 0.3361, 0.6667, 0.0003], ["Ga", 0.3302, 0.1626, 0.0007], ["Ga", 0.496, 0.4946, 0.9987], ["Ga", 0.6688, 0.8347, 0.0007], ["Ga", 0.4979, 0.9947, 0.9995], ["Ga", 0.6596, 0.3314, 0.0], ["Ga", 0.8317, 0.6663, 0.9974], ["Ga", 0.8341, 0.1641, 0.9983], ["N", 0.1659, 0.6631, 0.0126], ["N", 0.3294, 0.9934, 0.0131], ["N", 0.1651, 0.1651, 0.0139], ["N", 0.3336, 0.4994, 0.014], ["N", 0.5005, 0.8319, 0.0142], ["N", 0.4954, 0.3306, 0.014], ["N", 0.6637, 0.6626, 0.0122], ["N", 0.8337, 0.0016, 0.0145], ["N", 0.6657, 0.1642, 0.0121], ["N", 0.8288, 0.4992, 0.0131], ["N", 0.9981, 0.8293, 0.0135], ["N", 0.9959, 0.3319, 0.0139], ["Ga", 0.1666, 0.6664, 0.0546], ["Ga", 0.3326, 0.9985, 0.0547], ["Ga", 0.1666, 0.1663, 0.0554], ["Ga", 0.3342, 0.5004, 0.0553], ["Ga", 0.5002, 0.8334, 0.0553], ["Ga", 0.4996, 0.3334, 0.0553], ["Ga", 0.6666, 0.6657, 0.0543], ["Ga", 0.8334, 0.0009, 0.0554], ["Ga", 0.6669, 0.1662, 0.0544], ["Ga", 0.8326, 0.5006, 0.0546], ["Ga", 0.9997, 0.8322, 0.0549], ["Ga", 0.9987, 0.3331, 0.0552], ["N", 0.0, 0.5, 0.0689], ["N", 0.1667, 0.8333, 0.0689], ["N", 0.0, 0.0, 0.0689], ["N", 0.1667, 0.3333, 0.0689], ["N", 0.3333, 0.6667, 0.0689], ["N", 0.3333, 0.1667, 0.0689], ["N", 0.5, 0.5, 0.0689], ["N", 0.6667, 0.8333, 0.0689], ["N", 0.5, 0.0, 0.0689], ["N", 0.6667, 0.3333, 0.0689], ["N", 0.8333, 0.6667, 0.0689], ["N", 0.8333, 0.1667, 0.0689], ["Ga", 0.0, 0.5, 0.1105], ["Ga", 0.1667, 0.8333, 0.1105], ["Ga", 0.0, 0.0, 0.1105], ["Ga", 0.1667, 0.3333, 0.1105], ["Ga", 0.3333, 0.6667, 0.1105], ["Ga", 0.3333, 0.1667, 0.1105], ["Ga", 0.5, 0.5, 0.1105], ["Ga", 0.6667, 0.8333, 0.1105], ["Ga", 0.5, 0.0, 0.1105], ["Ga", 0.6667, 0.3333, 0.1105], ["Ga", 0.8333, 0.6667, 0.1105], ["Ga", 0.8333, 0.1667, 0.1105], ["N", 0.1667, 0.6667, 0.1242], ["N", 0.3333, 1.0, 0.1242], ["N", 0.1667, 0.1667, 0.1242], ["N", 0.3333, 0.5, 0.1242], ["N", 0.5, 0.8333, 0.1242], ["N", 0.5, 0.3333, 0.1242], ["N", 0.6667, 0.6667, 0.1242], ["N", 0.8333, 1.0, 0.1242], ["N", 0.6667, 0.1667, 0.1242], ["N", 0.8333, 0.5, 0.1242], ["N", 0.0, 0.8333, 0.1242], ["N", 1.0, 0.3333, 0.1242], ["Ga", 0.1667, 0.6667, 0.1658], ["Ga", 0.3333, 1.0, 0.1658], ["Ga", 0.1667, 0.1667, 0.1658], ["Ga", 0.3333, 0.5, 0.1658], ["Ga", 0.5, 0.8333, 0.1658], ["Ga", 0.5, 0.3333, 0.1658], ["Ga", 0.6667, 0.6667, 0.1658], ["Ga", 0.8333, 1.0, 0.1658], ["Ga", 0.6667, 0.1667, 0.1658], ["Ga", 0.8333, 0.5, 0.1658], ["Ga", 0.0, 0.8333, 0.1658], ["Ga", 1.0, 0.3333, 0.1658], ["N", 0.0, 0.5, 0.1794], ["N", 0.1667, 0.8333, 0.1794], ["N", 0.0, 0.0, 0.1794], ["N", 0.1667, 0.3333, 0.1794], ["N", 0.3333, 0.6667, 0.1794], ["N", 0.3333, 0.1667, 0.1794], ["N", 0.5, 0.5, 0.1794], ["N", 0.6667, 0.8333, 0.1794], ["N", 0.5, 0.0, 0.1794], ["N", 0.6667, 0.3333, 0.1794], ["N", 0.8333, 0.6667, 0.1794], ["N", 0.8333, 0.1667, 0.1794], ["Ga", 0.0, 0.5, 0.2211], ["Ga", 0.1667, 0.8333, 0.2211], ["Ga", 0.0, 0.0, 0.2211], ["Ga", 0.1667, 0.3333, 0.2211], ["Ga", 0.3333, 0.6667, 0.2211], ["Ga", 0.3333, 0.1667, 0.2211], ["Ga", 0.5, 0.5, 0.2211], ["Ga", 0.6667, 0.8333, 0.2211], ["Ga", 0.5, 0.0, 0.2211], ["Ga", 0.6667, 0.3333, 0.2211], ["Ga", 0.8333, 0.6667, 0.2211], ["Ga", 0.8333, 0.1667, 0.2211], ["N", 0.1667, 0.6667, 0.2347], ["N", 0.3333, 1.0, 0.2347], ["N", 0.1667, 0.1667, 0.2347], ["N", 0.3333, 0.5, 0.2347], ["N", 0.5, 0.8333, 0.2347], ["N", 0.5, 0.3333, 0.2347], ["N", 0.6667, 0.6667, 0.2347], ["N", 0.8333, 1.0, 0.2347], ["N", 0.6667, 0.1667, 0.2347], ["N", 0.8333, 0.5, 0.2347], ["N", 0.0, 0.8333, 0.2347], ["N", 1.0, 0.3333, 0.2347], ["H", 0.3333, 1.0, 0.2564], ["H", 0.1667, 0.1667, 0.2564], ["H", 0.3333, 0.5, 0.2564], ["H", 0.5, 0.8333, 0.2564], ["H", 0.6667, 0.6667, 0.2564], ["H", 0.6667, 0.1667, 0.2564], ["H", 0.8333, 0.5, 0.2564], ["H", 0.0, 0.8333, 0.2564], ["H", 1.0, 0.3333, 0.2564], ["O", 0.056, 0.9778, 0.73], ["O", 0.0069, 0.5085, 0.6359], ["Sc", 0.5998, 0.7268, 0.8733], ["O", 0.1461, 0.5256, 0.8481], ["O", 0.183, 0.8521, 0.6367], ["Sc", 0.3996, 0.3923, 0.776], ["Sc", 0.3502, 0.4011, 0.8831], ["O", 0.0258, 0.9606, 0.8503], ["O", 0.3336, 0.6634, 0.639], ["O", 0.7048, 0.0799, 0.6821], ["Sc", 0.0512, 0.7901, 0.8716], ["O", 0.3424, 0.1275, 0.7314], ["O", 0.5395, 0.4364, 0.8957], ["O", 0.7244, 0.6736, 0.8524], ["Sc", 0.5331, 0.2652, 0.7199], ["Sc", 0.2517, 0.6356, 0.8838], ["Ga", 0.3287, 0.0334, 0.6553], ["Sc", 0.8356, 0.0166, 0.659], ["O", 0.8588, 0.1868, 0.9581], ["O", 0.2261, 0.3172, 0.7467], ["O", 0.1795, 0.3596, 0.6374], ["O", 0.4699, 0.1314, 0.9145], ["O", 0.6722, 0.9038, 0.7992], ["O", 0.3347, 0.1446, 0.9618], ["O", 0.5421, 0.4317, 0.7415], ["O", 0.6907, 0.2516, 0.7366], ["Sc", 0.1943, 0.6937, 0.6624], ["O", 0.6523, 0.4643, 0.6831], ["Sc", 0.7213, 0.5475, 0.8195], ["O", 0.5283, 0.6299, 0.6881], ["Sc", 0.2062, 0.9198, 0.7254], ["O", 0.9685, 0.1416, 0.6936], ["Sc", 0.6425, 0.5858, 0.7149], ["O", 0.8876, 0.5782, 0.7351], ["Sc", 0.1012, 0.3711, 0.7732], ["O", 0.9854, 0.9877, 0.6366], ["Sc", 0.3358, 0.5027, 0.6661], ["O", 0.6401, 0.3241, 0.9607], ["O", 0.4643, 0.5889, 0.7866], ["Sc", 0.8302, 0.2083, 0.7143], ["O", 0.8955, 0.7291, 0.9017], ["Sc", 0.8283, 0.84, 0.9348], ["O", 0.8278, 0.4563, 0.9122], ["Sc", 0.5557, 0.9437, 0.8293], ["Sc", 0.6639, 0.6876, 0.6556], ["Sc", 0.1334, 0.0877, 0.8874], ["O", 0.8655, 0.5498, 0.7912], ["O", 0.2845, 0.0592, 0.8087], ["O", 0.9941, 0.6647, 0.6781], ["O", 0.6785, 0.3205, 0.6366], ["O", 0.2313, 0.2382, 0.8574], ["Sc", 0.9841, 0.6505, 0.9337], ["O", 0.2184, 0.9588, 0.8909], ["O", 0.4796, 0.0126, 0.6371], ["Sc", 0.8359, 0.8942, 0.8303], ["Sc", 0.3052, 0.5735, 0.8189], ["O", 0.0791, 0.7333, 0.8312], ["O", 0.8275, 0.8383, 0.6824], ["O", 0.9859, 0.9981, 0.9626], ["O", 0.6785, 0.8501, 0.6355], ["Sc", 0.4905, 0.1762, 0.8175], ["O", 0.1615, 0.3451, 0.963], ["O", 0.2595, 0.25, 0.9143], ["O", 0.4613, 0.4576, 0.9593], ["O", 0.4951, 0.1785, 0.6788], ["Sc", 0.7476, 0.5316, 0.8854], ["Sc", 0.8359, 0.4046, 0.7615], ["Ga", 0.3181, 0.486, 0.9466], ["Sc", 0.0387, 0.5615, 0.7121], ["O", 0.9591, 0.0349, 0.9092], ["O", 0.2875, 0.5118, 0.9093], ["O", 0.3552, 0.1886, 0.6348], ["O", 0.1903, 0.9861, 0.6828], ["O", 0.2322, 0.3459, 0.8028], ["O", 0.2187, 0.7587, 0.7057], ["Sc", 0.1489, 0.1393, 0.8214], ["Sc", 0.9949, 0.5166, 0.8236], ["O", 0.4843, 0.0608, 0.8515], ["O", 0.5393, 0.3718, 0.8056], ["O", 0.8471, 0.6916, 0.9583], ["O", 0.6871, 0.9083, 0.8535], ["O", 0.3688, 0.7925, 0.8175], ["Sc", 0.0154, 0.3504, 0.6579], ["Sc", 0.3235, 0.9826, 0.9426], ["O", 0.8141, 0.4852, 0.8476], ["O", 0.614, 0.1096, 0.8019], ["O", 0.685, 0.8578, 0.9623], ["O", 0.4145, 0.8399, 0.8977], ["Sc", 0.2249, 0.8461, 0.8038], ["O", 0.1675, 0.5114, 0.6828], ["Sc", 0.0056, 0.8469, 0.6619], ["O", 0.9505, 0.0779, 0.807], ["Sc", 0.7964, 0.1051, 0.7869], ["O", 0.9881, 0.3921, 0.7385], ["O", 0.639, 0.7676, 0.913], ["O", 0.8552, 0.1808, 0.635], ["Ga", 0.4081, 0.0006, 0.8861], ["O", 0.1521, 0.8132, 0.9584], ["O", 0.8829, 0.3784, 0.6858], ["Sc", 0.5215, 0.8227, 0.9382], ["Sc", 0.9202, 0.7196, 0.7652], ["Sc", 0.8033, 0.3294, 0.9429], ["O", 0.757, 0.756, 0.7411], ["O", 0.8187, 0.0678, 0.7456], ["Sc", 0.203, 0.1921, 0.7148], ["O", 0.3438, 0.3315, 0.6856], ["O", 0.153, 0.5516, 0.7913], ["O", 0.3678, 0.6616, 0.9611], ["O", 0.1065, 0.6761, 0.8968], ["Ga", 0.48, 0.336, 0.6603], ["Sc", 0.0248, 0.1654, 0.9421], ["Sc", 0.8766, 0.9519, 0.7212], ["O", 0.7961, 0.7427, 0.7975], ["Ga", 0.6304, 0.1527, 0.6576], ["O", 0.1299, 0.8194, 0.7653], ["Sc", 0.8321, 0.4975, 0.6601], ["Sc", 0.4699, 0.3019, 0.9339], ["O", 0.9077, 0.3169, 0.7922], ["Sc", 0.6432, 0.7496, 0.7761], ["O", 0.9662, 0.4943, 0.9608], ["O", 0.8278, 0.6659, 0.6368], ["O", 0.4751, 0.959, 0.9604], ["O", 0.4083, 0.5902, 0.8582], ["O", 0.5019, 0.4959, 0.6371]]}, "definitions": "The barrier for holes is the channel's valence edge less the insulator's, and that for electrons is the insulator's conduction edge less the channel's. By our own rule, the glass's valence edge passes over one filled level for every 20 anions, which in oxides usually puts it 0.2 to 0.7 eV under the highest, and with nitrogen can put it further. Its conduction edge passes over up to as many empty levels that are spread over fewer than ten atoms.", "run_times": ["r²SCAN and HSE06 on the channel's crystal (4 atoms): 11 s on 16 vCPUs (Intel Xeon).", "melt, quench and vibrations of the glass with PET-MAD, 6 runs (105 atoms): 1,717 to 2,238 s each on 4 vCPUs (AMD EPYC).", "r²SCAN relaxation of the glass in the DFT code, 6 runs (105 atoms): 118 to 232 s each on 16 vCPUs (AMD EPYC, Intel Xeon).", "levels of the glass in the DFT code, once with HSE06 and twice with dielectric-dependent PBE0, 6 runs (105 atoms): 243 to 508 s each on 16 vCPUs (AMD EPYC, Intel Xeon).", "melt and quench of the insulator on the channel with PET-MAD, 10 runs (292 atoms): 1,080 to 1,748 s each on 16 vCPUs (AMD EPYC).", "r²SCAN relaxation of the stack in the DFT code, 10 runs (382 atoms): 403 to 910 s each on 16 vCPUs (AMD EPYC, Intel Xeon)."]}